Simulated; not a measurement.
{"formula": "PrOBr", "space_group": "P4/nmm", "property": "electric field gradients and quadrupole couplings", "method": {"name": "r²SCAN", "program": "our DFT code", "known_error": "In our tests on 74 crystals, 83 quadrupole couplings of various elements lay typically 10% from the measured ones, and within 25% four times in five, though small ones can be far off."}, "notes": ["The gradients are for atoms at rest. Vzz is the tensor's principal value of largest size. A coupling is the size of eQVzz/h, for the isotope's tabulated quadrupole moment Q (Stone, IAEA, INDC(NDS)-0833, 2021).", "Any hyperfine field from the 4f moments of Pr is left out.", "The remaining notes are on the crystal's structure and ground state.", "Pr is calculated as trivalent, with its 4f electrons held in the core, so their moment and levels are left out. Its PAW file is pslibrary's, regenerated with an added f projector that was set by agreement with VASP.", "Pr's filled 4f level can really lie above the anions' bands, and narrow the gap greatly.", "The gap in r²SCAN is usually too narrow, unless a real 4f level lies inside it."], "caution": "The crystal's structure or ground state is in some doubt; see the notes after the results.", "structure": {"origin_choice": 2, "cell": {"a": 4.088, "c": 7.762}, "sites": [["Pr", "2c", 0.25, 0.25, 0.1546], ["O", "2a", 0.75, 0.25, 0], ["Br", "2c", 0.25, 0.25, 0.6455]], "relaxed_in": "r²SCAN", "starting_structure": "a measured one from the Crystallography Open Database"}, "values": {"sites": {"Pr": {"Vzz_1e21_V_per_m2": null}, "O": {"Vzz_1e21_V_per_m2": 0.34, "asymmetry": 0.0, "isotope": "17O", "quadrupole_coupling_size_MHz": 0.208, "highest_NQR_line_MHz": 0.062}, "Br": {"Vzz_1e21_V_per_m2": -4.27, "asymmetry": 0.0, "Vzz_axis": "along c", "isotope": "79Br", "quadrupole_coupling_size_MHz": 31.8, "highest_NQR_line_MHz": 15.9}}}, "ground_state": {"method": "r²SCAN", "program": "our DFT code", "energy_above_hull_meV_per_atom": 0, "magnetic_order_without_4f_moments": "none"}, "notes_on_the_results": {"notes": ["In 10²¹ V/m², Vzz comes out as +11.1 (asymmetry 0.00) at Pr. That isn't given as a value, since the 4f electrons are frozen as a round shell, which leaves out their own gradient.", "By Löwdin's projections, Br's p orbital along the axis of Vzz holds 1.84 electrons, and the two across it 1.82 each on average. These counts move charge from anions to cations, so they compare only between sites with like neighbours, and to about 0.03 electron. In our tests an imbalance of under 0.2 electron followed the gradient poorly.", "The remaining notes are on the crystal's structure and ground state.", "Its volume ends 5% larger than in the measured structure from which it began, which is beyond the usual error."]}, "run_times": {"this_property": ["Our DFT code, r²SCAN single point with electric field gradients (6 atoms, 294 k-points): 5 s on 4 vCPUs (AMD EPYC).", "Our DFT code, r²SCAN single point (6 atoms, 294 k-points): 6 s on 4 vCPUs (AMD EPYC).", "Together these used 44 vCPU-seconds."]}}